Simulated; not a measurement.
{"step": "SiCl2OH* → SiCl2* + OH*", "face": "tetragonal MoSi₂(112)", "about": "Part of a network of reactions for the thermal atomic layer deposition of MoSi2 on itself. The slab was cut from the crystal at rev-vdW-DF2's lattice (a = 3.215, c = 7.867 Å), and is 8.3 Å thick, with its lowest 57% of atoms held and Si outermost. In rev-vdW-DF2 it had the lowest surface energy of 19 endings of 9 low-index faces that aren't polar, each in its smallest cell, at chemical potentials midway between those of the film's equilibria with its two neighbouring solids. In rev-vdW-DF2's tests of this slab with Cl, CO and an adatom, a finer k-mesh than the energies' moved an energy of adsorption by up to 0.02 eV (1.8%), a wider cell (where the site was the same) by 0.03 eV (2.3%), and more held layers by 0.09 eV (7.4%), where the percentages are of those energies' mean size. Its outer atoms shift off their symmetric places, in patterns that lie within 0.02 eV a cell of one another. The film is taken to be this form of the crystal, though it may grow in another, or be amorphous.", "method": "Plane-wave PAW DFT in our DFT code. rev-vdW-DF2 made the structures and vibrations, from starts that learned potentials proposed, and r²SCAN+rVV10, optB88-vdW and RPBE are single points on those structures. optB88-vdW is close kin to rev-vdW-DF2, so their agreement shows little, and RPBE has no dispersion, so it binds large fragments too weakly. A star marks what is adsorbed. Each fragment is alone in its cell on a clean face, where a film that grows is crowded and rough. Energies are electronic, with no zero-point energy unless they say so. The slab is Mo24Si60, with its lowest 48 atoms held, in a cell of 1.24 nm² by 25 Å, with a dipole correction. Its k-mesh is 2×2 shifted for structures and 3×3 for energies, which are extrapolated from a Gaussian smearing of 0.2 eV. Each energy had a search for lower electronic states. rev-vdW-DF2's also tested for a magnet, and the other methods have spin only where it found one. Wavenumbers are with the slab held still, so by the reduced mass the stretch of a bond to one of its atoms is too low, by up to about half where that atom is much the lighter. Reactants and products are each at their lowest found, and apart, from runs that aren't among those timed here. Atoms count as bonded within 1.22 times the sum of their covalent radii plus 0.1 Å, and hollows of different stacking aren't told apart.", "search": "The learned potential PET-MAD began 18 scans and 40 guesses with the bonds half made, and refined the lowest, which it also tried at 24 other places. Another learned potential climbed from 32 copies of the lowest tops. DFT tried 2 of the lowest paths, and a lower one may exist. Moves between sites and conformers are taken to be faster than the step. One calculator jumped between all these structures, which is the likely cause of any warning on its trajectory's energy.", "known_errors": ["Against 15 barriers of small molecules on Ru, Rh, Ir and NiAl, derived from measurements (three are those of functionals that match molecular beams, one of them RPBE), the mean absolute error was 0.41 eV (46% of the mean size) in rev-vdW-DF2, 0.50 (55%) in r²SCAN+rVV10, 0.35 (39%) in optB88-vdW and 0.16 (18%) in RPBE. On average rev-vdW-DF2 put the 7 from the gas 0.56 eV (77%) too low, the 5 splittings on the surface 0.29 eV (31%) too low and the 3 recombinations 0.28 eV (22%) too high. In rev-vdW-DF2, 29 differences between them of over 0.2 eV (0.87 on average) were 58% off, and 86% had the right sign. So rev-vdW-DF2 missed our pass mark (0.2 eV and 25%, with differences under 50% off and 85% right in sign). RPBE met it. Trends between faces are barely tested. No measured case had a halogen, a precursor or a large ligand, or was on Mo or a silicide.", "A random 162 steps were searched again on PET-MAD alone, about three times as hard and from another seed. In rev-vdW-DF2 its top was over 0.1 eV lower (about 14% of a typical barrier) in 24, and that much higher in 11. Only 10 of the lower ones were converged saddles that lead to the products, and those were at most 0.5 eV lower.", "As a test of the program alone, VASP made r²SCAN+rVV10 single points on the same structures for 1099 steps of smaller fragments without spin. Its barriers differed from our DFT code's by a mean 0.004 eV (0.6% of their mean size), and by at most 0.03."], "outcome": "The top is a saddle that was converged on DFT's forces, with a negative curvature along its mode. DFT relaxations from its two sides gave the structures before and after it. Those could stop at 0.05 eV/Å, so either may be a shelf and no true minimum.", "top_above_the_reactants_eV": {"rev-vdW-DF2": 0.06, "r²SCAN+rVV10": 0.14, "optB88-vdW": 0.05, "RPBE": 0.02, "range": "0.12 eV, of values near zero (0.09 eV without RPBE)"}, "reaction_energy_eV": {"rev-vdW-DF2": -0.13, "r²SCAN+rVV10": -0.15, "optB88-vdW": -0.17, "RPBE": -0.31, "range": "0.18 eV, 95% of their mean size (0.04 eV without RPBE)", "signs": "agree"}, "rates": {"about": "By transition-state theory, at kT/h over the highest in free energy of the top and the two sides, with no tunnelling, diffusion or count of equivalent paths. Where two fragments meet, a constant is per site, and is to be multiplied by both coverages. The adsorbate's atoms vibrate harmonically on a rigid slab, with imaginary modes and those under 50 cm⁻¹ raised to that, which understates the entropy of what is loosely bound.", "°C": [200, 300, 400], "forward": {"rev-vdW-DF2_zero_point_change_to_the_top_eV": -0.02, "rev-vdW-DF2_prefactor_over_the_top_at_300_°C_per_s": "5.0e+12", "log10_rate_constant_per_s": {"rev-vdW-DF2": [12.2, 12.3, 12.4], "r²SCAN+rVV10": [11.4, 11.7, 11.8], "optB88-vdW": [12.3, 12.4, 12.5], "RPBE": [12.6, 12.7, 12.7], "range": [1.2, 1.0, 0.9], "range_without_RPBE": [0.9, 0.7, 0.7]}}, "backward": {"rev-vdW-DF2_zero_point_change_to_the_top_eV": -0.01, "rev-vdW-DF2_prefactor_over_the_top_at_300_°C_per_s": "1.6e+12", "log10_rate_constant_per_s": {"rev-vdW-DF2": [10.2, 10.6, 10.8], "r²SCAN+rVV10": [9.3, 9.8, 10.1], "optB88-vdW": [9.9, 10.3, 10.6], "RPBE": [8.7, 9.3, 9.8], "range": [1.5, 1.3, 1.0], "range_without_RPBE": [0.9, 0.8, 0.7]}}}, "in_rev-vdW-DF2": {"apart": {"SiCl2OH*": "O to 1 Si; Si to 1 Mo and 1 Si", "SiCl2*": "Si to 1 Mo and 1 Si", "OH*": "O to 1 Si"}, "along_the_path": {"before": {"eV_against_the_top_on_the_structures_mesh": -0.01, "parting_O1–Si3_Å": 1.91, "bonded": "O to 1 Si; Si to 1 Mo and 2 Si"}, "top": {"eV_against_the_top_on_the_structures_mesh": 0.0, "parting_O1–Si3_Å": 2.1, "bonded": "O to 1 Si; Si to 1 Mo and 1 Si"}, "after": {"eV_against_the_top_on_the_structures_mesh": -0.17, "parting_O1–Si3_Å": 2.98, "bonded": "O to 1 Si; Si to 1 Mo and 1 Si"}}, "at_the_top": {"bonds_to_the_slab_Å": {"O1–Si(s)": [1.76], "Si3–Si(s)": [2.47], "Si3–Mo(s)": [2.52]}, "own_bonds_Å": {"O1–H2": 0.98, "O1–Si3": 2.1, "Si3–Cl4": 2.09, "Si3–Cl5": 2.11}, "bader_charge_e": -0.66, "bader_charges_e": {"O1": -1.41, "H2": 0.58, "Si3": 1.65, "Cl4": -0.74, "Cl5": -0.74}, "work_function_eV": {"clean": 4.58, "with_it": 4.71}, "d_band_centre_of_the_bonded_atoms_when_clean_eV": -0.28, "largest_move_of_a_slab_atom_Å": 0.27, "wavenumbers_cm-1": "103i 47 87 97 119 126 201 219 254 342 472 502 559 869 3615", "structure_Å": "O1 0.00 0.00 1.72; H2 0.60 -0.02 2.49; Si3 -1.44 -1.49 1.40; Cl4 -2.80 -0.53 2.65; Cl5 -0.34 -2.81 2.63; Si(s) 0.61 0.14 0.07; Mo(s) -1.28 -1.29 -1.11; Si(s) -2.86 -3.11 0.20"}}, "run_times": ["a search for a fragment's poses with the learned potential PET-MAD (89 atoms): 546 s on 16 vCPUs (AMD EPYC).", "a search for a step's saddles with the learned potential PET-MAD (89 atoms): 1,544 s on 16 vCPUs (AMD EPYC).", "rev-vdW-DF2 search for a saddle and its ends in our DFT code, with the learned potential PET-MAD choosing the steps (89 atoms): 636 s on 16 vCPUs (AMD EPYC).", "rev-vdW-DF2 relaxation of a slab in our DFT code (84 atoms): 23 s on 16 vCPUs (AMD EPYC).", "rev-vdW-DF2 single point on a slab in our DFT code, with a search for lower electronic states, 3 runs (84 to 89 atoms): 16 to 273 s each on 16 vCPUs (AMD EPYC).", "r²SCAN+rVV10 single point on a slab in our DFT code, with a search for lower electronic states, 2 runs (84 to 89 atoms): 92 to 138 s each on 16 vCPUs (AMD EPYC).", "optB88-vdW single point on a slab in our DFT code, with a search for lower electronic states, 2 runs (84 to 89 atoms): 29 to 55 s each on 16 vCPUs (AMD EPYC).", "RPBE single point on a slab in our DFT code, with a search for lower electronic states, 2 runs (84 to 89 atoms): 41 to 44 s each on 16 vCPUs (AMD EPYC).", "searches for saddles and their ends with a learned potential, and not DFT (89 atoms): 19 s on one shared H100.", "rev-vdW-DF2 force constants of an adsorbate by finite differences in our DFT code (89 atoms): 493 s on 16 vCPUs (AMD EPYC)."]}